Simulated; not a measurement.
{"formula": "Co2Ni3", "space_group": "Fdd2", "property": "Bader charges", "method": {"name": "r²SCAN, with Bader's analysis of the density", "program": "our DFT code", "known_error": "In our tests on over 100 crystals, our DFT code's and VASP's mean charges of an element differed by 0.01 e in the median, and by about 0.3 e at most, in perchlorates, where our DFT code's match a calculation with all the electrons."}, "notes": ["A Bader charge is not an oxidation state: in a salt it's usually smaller, and in an alloy it also counts how the atoms share the space.", "Our own script averages the atoms' charges, and gives any maximum of the density on a bond between two like atoms of a non-metal or metalloid to those atoms.", "Electrons between the atoms, as in an electride, count as an atom's unless the density has a maximum there.", "The remaining notes are on the crystal's structure and ground state.", "r²SCAN puts the magnetic metals Cr, Fe and Co too low in energy beside many of their compounds, so one that has been made can seem unstable, most of all where that element is among its competing phases.", "r²SCAN can give a metal moments that are too large, or that the real one lacks, and can choose the wrong order."], "caution": "The crystal's structure or ground state is in some doubt; see the notes after the results.", "values": {"mean_charges_e": {"Co": 0.17, "Ni": -0.11}, "mean_basin_volumes_Å3": {"Co": 10.5, "Ni": 10.9}}, "structure": {"cell": {"a": 8.318, "b": 11.964, "c": 4.317}, "sites": [["Co", "16b", 0.0201, 0.2021, 0], ["Ni", "8a", 0, 0, 0.0389], ["Ni", "16b", 0.0326, 0.1009, 0.5218]], "relaxed_in": "r²SCAN", "starting_structure": "a calculated one from the Alexandria database"}, "ground_state": {"method": "r²SCAN", "program": "our DFT code", "energy_above_hull_meV_per_atom": 113, "magnetic_order": "ferromagnetic"}, "notes_on_the_results": {"notes": ["The remaining notes are on the crystal's structure and ground state.", "The search of magnetic orders also led to another form, with space group C2/c and 10.61 Å³ per atom, which is 93 meV per atom lower.", "Another structure of this formula, one from Alexandria in space group I4/mmm, lies 104 meV per atom below the crystal."]}, "run_times": {"this_property": ["Our DFT code, r²SCAN single point with Bader charges (10 atoms, 864 k-points, spin-polarised): 88 s on 16 vCPUs (AMD EPYC)."]}}